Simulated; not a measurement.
{"formula": "K3Eu(BO3)2", "space_group": "Pnnm", "property": "magnetic ground state among collinear orders", "method": {"name": "r²SCAN", "program": "dft", "known_error": "On compounds whose moments are Eu's in our tests, it told rightly whether a magnet has a net moment or is an antiferromagnet in 40 of 65, gave a net moment to 25 of the 51 antiferromagnets, and gave moments to all 6 that have no magnetic order. Its competing phases and elements may have used any of our builds. Put on one zero, their energies agreed within 0.13 meV per atom in nine of ten, but about one magnetic run in fifty ended in another state."}, "notes": ["The moments are spins alone, and a site's is that within a sphere whose radius is about 0.4 of its atom's shortest bond.", "r²SCAN puts Eu's filled 4f levels too high, which narrows the gap of a compound of divalent Eu or closes it, and its volume can be 5% too small. It also binds trivalent Eu too weakly, by about 0.6 eV for each Eu atom beyond its usual error, in our test against measurement.", "Beside the open 4f shell of trivalent Ce, Eu or Yb, the gap in r²SCAN usually opens at the 4f levels, and was 4 to 8 times too narrow in our tests on five oxides."], "caution": "Some of these results are doubtful; see the notes after them.", "values": {"magnetic_order": "ferromagnetic", "kind_of_order_is_decided_in_this_method": true, "net_moment_μB_per_formula_unit": 6.0, "magnetisation_T": 0.38, "site_moments_μB": {"Eu": 5.96}, "list_of_orders": [{"order": "parallel spins", "energy_meV_per_magnetic_atom": 0}, {"order": "spins opposed in none of the Eu–Eu pairs at 5.60 Å, half at 6.49 Å and all at 6.85 Å", "energy_meV_per_magnetic_atom": 1.1}, {"order": "spins opposed in none of the Eu–Eu pairs at 5.60 Å, half at 6.49 Å and none at 6.85 Å", "energy_meV_per_magnetic_atom": 1.2}, {"order": "spins opposed in all of the Eu–Eu pairs at 5.60 Å, half at 6.49 Å and none at 6.85 Å", "energy_meV_per_magnetic_atom": 1.5}]}, "structure": {"cell": {"a": 6.854, "b": 9.497, "c": 5.596}, "sites": [["K", "2a", 0, 0, 0], ["K", "4g", 0.2298, 0.3317, 0], ["Eu", "2d", 0, 0.5, 0.5], ["B", "4g", 0.2375, 0.6656, 0], ["O", "4g", 0.2996, 0.804, 0], ["O", "8h", 0.2052, 0.5967, 0.2142]], "relaxed_in": "r²SCAN", "starting_structure": "a guess, made by putting other elements into another crystal's structure, and relaxing or resizing it with learned potentials"}, "ground_state": {"method": "r²SCAN", "program": "dft", "energy_above_hull_meV_per_atom": 0}, "notes_on_the_results": {"notes": ["By their coarse meshes of k-points, the list's energies can be several meV off.", "Its Eu has a moment of about 6 μB, which marks it as trivalent, or nearly so. The real trivalent ion has no moment in its ground state, since its orbital moment, which is left out here, cancels its spin. r²SCAN also puts its one empty majority-spin 4f level at or just above the Fermi level, which closes any real gap or makes it far too narrow.", "This is the lowest state found from six collinear starts. The list's distances and energies, per Eu, are from rougher runs with fewer k-points, on the structure relaxed from parallel spins. With the full k-points, and relaxed only where that promised a gain, the best other state of short period (spins opposed in all of the pairs at 5.60 Å, half at 6.49 Å and all at 6.85 Å) lies 1.5 meV per Eu higher. An order that turns over less often, as with two layers up and two down, or unevenly, as with one spin in four, lies closer to parallel spins, at +1.1 meV per Eu with the full k-points, but isn't counted as the best other state. At least one more order whose period is longer than the shortest in its direction lies closer too, and isn't counted either. The list leaves out further states, from +1.5 up."]}}